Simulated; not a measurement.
{"formula": "Y8NSe3S3", "space_group": "R-3m", "property": "electric field gradients and quadrupole couplings", "method": {"name": "r²SCAN", "program": "dft", "known_error": "In our tests on 74 crystals, 83 quadrupole couplings of various elements lay typically 10% from the measured ones, and within 25% four times in five, though small ones can be far off."}, "notes": ["The gradients are for atoms at rest. Vzz is the tensor's principal value of largest size. A coupling is the size of eQVzz/h, for the isotope's tabulated quadrupole moment Q (Stone, IAEA, INDC(NDS)-0833, 2021). A site's number counts its element's sites in the structure's order."], "caution": "Some of these results are doubtful; see the notes after them.", "structure": {"cell": {"a": 7.804, "c": 19.594}, "sites": [["Y", "6c", 0, 0, 0.2585], ["Y", "18h", 0.1525, 0.8475, 0.0707], ["N", "3a", 0, 0, 0], ["Se", "9d", 0.5, 0, 0.5], ["S", "9e", 0.5, 0, 0]], "relaxed_in": "r²SCAN", "starting_structure": "a calculated one from the Alexandria database"}, "values": {"sites": {"Y1": {"Vzz_1e21_V_per_m2": 0.84, "asymmetry": 0.0}, "Y2": {"Vzz_1e21_V_per_m2": -1.07, "asymmetry": 0.31}, "N": {"Vzz_1e21_V_per_m2": -0.06, "asymmetry": 0.0, "Vzz_axis": "along c", "isotope": "14N", "quadrupole_coupling_size_MHz": 0.032, "highest_NQR_line_MHz": 0.024}, "Se": {"Vzz_1e21_V_per_m2": 2.45, "asymmetry": 0.18}, "S": {"Vzz_1e21_V_per_m2": 0.97, "asymmetry": 0.41, "isotope": "33S", "quadrupole_coupling_size_MHz": 1.63, "highest_NQR_line_MHz": 0.838}}}, "ground_state": {"method": "r²SCAN", "program": "dft", "energy_above_hull_meV_per_atom": 49, "magnetic_order": "none"}, "notes_on_the_results": {"notes": ["By Löwdin's projections, N's p orbital along the axis of Vzz holds 1.41 electrons, and the two across it 1.40 each on average. These counts move charge from anions to cations, so they compare only between sites with like neighbours, and to about 0.03 electron. In our tests an imbalance of under 0.2 electron followed the gradient poorly.", "At Y1, Y2, Se and S, a coarser mesh of k-points may change the gradient by up to a quarter, or by 0.04 × 10²¹ V/m² where it is small."]}, "run_times": {"this_property": ["r²SCAN single point with electric field gradients, 2 runs (15 atoms): 10 s (320 k-points) and 14 s (8×8×8 k-mesh) on 16 vCPUs (AMD EPYC).", "r²SCAN single point (15 atoms, 320 k-points): 15 s on 16 vCPUs (AMD EPYC).", "Together these used 10 vCPU-minutes."]}}